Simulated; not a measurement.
{"formula": "CuInSe2", "space_group": "I-42d", "property": "point defect", "of": {"defect": "interstitial In"}, "method": {"name": "r²SCAN supercell at one k-point, searched from several starting structures in PBEsol, corrected for its size, and set against HSE06's band edges, with the energies of the states that are stable or nearly so from a larger supercell of 128 atoms", "program": "VASP 6.6.1, with our DFT code for the band edges and the permittivity, and pydefect 0.10.1 for the correction", "known_error": "This sort of defect wasn't checked systematically, but donors' levels deeper than 0.1 eV were 0.4 eV from measured ones on average, and anion vacancies' 0.6 eV; formation energies were 0.5 eV off for Schottky and Frenkel pairs, nearly all in halides, and a like calculation of neutral oxygen vacancies was 0.8 eV off; those tests had no larger supercell and no host whose gap r²SCAN closes."}, "notes": ["Charges from +3 to +1 were calculated, in a supercell of 48 atoms whose images lie 10.9 Å apart. There, at one mean-value k-point, away from Γ, VASP relaxed twelve defect structures with PBEsol, and then, with r²SCAN, the best at each charge that the defect held. A relaxation stops, often at its first step in the second functional, once it is predicted to gain under 4 meV more in the first or 8 meV in the second, and that gain is counted. One that runs out of steps may have up to 50 meV left. The size correction (after Kumagai and Oba) uses a static permittivity of 14.3 to 14.7 by axis, from our DFT code's perturbation theory with r²SCAN. That functional gives this crystal next to no gap, so the permittivity is a rough one, from a coarse k-mesh that avoids the points of high symmetry.", "The remaining notes are on the crystal's structure and ground state.", "r²SCAN puts Cu's and Ag's filled d levels too high, so such a compound's gap is typically 0.6 to 1.1 eV too narrow, and can close."], "caution": "Some of these results are doubtful; see the notes after them.", "structure": {"cell": {"a": 5.803, "c": 11.67}, "sites": [["Cu", "4a", 0, 0, 0], ["In", "4b", 0, 0, 0.5], ["Se", "8d", 0.2205, 0.25, 0.125]], "relaxed_in": "r²SCAN", "starting_structure": "a measured one from the Crystallography Open Database"}, "values": {"host_band_gap_eV": 0.76, "stable_charges": [2, 1, 0], "further_charges_may_be_stable": true, "transition_levels": [{"charges": "+2/+1", "above_valence_band_eV": 0.32, "below_conduction_band_eV": 0.44}, {"charges": "+1/0", "above_valence_band_eV": 0.75, "below_conduction_band_eV": 0.01, "kind": "shallow donor"}], "formation_energy_with_fermi_level_at_valence_band_top_eV": {"+3": 1.64, "+2": 1.53, "+1": 1.84, "0": 2.59}, "formation_energy_with_fermi_level_in_mid_gap_eV": 2.22, "growth_for_these_energies": {"favours_the_defect": "most", "chemical_potentials_from_elements_at_0_K_eV": {"In": -0.49}, "in_equilibrium_with": ["elemental Cu", "solid InSe from the Materials Project"]}, "opposite_growth": {"chemical_potentials_from_elements_at_0_K_eV": {"In": -1.78}, "in_equilibrium_with": ["elemental Se", "solid Cu₂InSe₃ from OQMD"], "adds_to_formation_energy_eV": 1.29}, "unpaired_electrons": {"+2": 1, "+1": 0}, "capture_of_a_carrier": {"charge_before": 2, "captures": "electron", "zero_phonon_line_eV": 0.44, "relaxation_energy_eV": 0.16, "mean_phonon_energy_meV": 24, "huang_rhys_factor": null, "classical_barrier_to_nonradiative_capture_eV": 0.13, "emission_peak_if_radiative_eV": 0.28, "emission_width_at_300_K_eV": 0.22}}, "ground_state": {"method": "r²SCAN", "program": "our DFT code", "energy_above_hull_meV_per_atom": 0, "magnetic_order": "none"}, "notes_on_the_results": {"notes": ["Aligned by the mean electrostatic potential, HSE06's valence-band top lies 0.56 eV below r²SCAN's, and its conduction-band bottom 0.15 eV above r²SCAN's, whose gap is 0.04 eV with the supercell's settings. Since its bands meet or nearly do, r²SCAN's edges needn't be the same states as HSE06's, so whatever rests on them is rough. Unless it is said below, a deep level stays put while those edges move, so its depth changes by that edge's shift.", "With r²SCAN, VASP also relaxed the states that are stable or nearly so in a larger supercell, of 128 atoms whose images lie 16.4 Å apart, and corrected them likewise. That changed their energies by +0.01 eV at +3, −0.11 eV at +2 and −0.12 eV at +1. The results include those changes, while the structures, the relaxation that follows a capture and any other state's energy are the first cell's. Counting from the valence-band top, the first cell alone gave (+3/+2) at 0.01 eV; (+2/+1) at 0.33 eV; (+1/0) shallow, under 0.01 eV from the conduction-band bottom by a hydrogen-like model. A still larger cell might move the formation energy by up to as much again, either way.", "The level (+1/0) is shallow: no supercell had that charge, and a hydrogen-like model with a calculated band mass of 0.067 free-electron masses binds it by under 0.01 eV.", "At a charge of +2, with one unpaired electron, it has 3 Se at 2.56 to 3.09 Å and 2 Cu at 2.58 to 2.64 Å, and one Cu atom has moved 0.8 Å away from it. At a charge of +1, it has 3 Se at 2.60 to 3.16 Å, 2 Cu at 2.68 to 2.71 Å and 2 In at 2.98 to 3.02 Å, and 2 Cu atoms have moved 0.7 to 0.8 Å away from it.", "At a charge of +3 it or the atoms near it can rearrange, but the best such structure that was found misses being stable by 0.11 eV where it comes nearest: it has 2 Cu at 2.57 Å, 6 Se at 2.83 to 2.98 Å and 2 In at 3.00 Å.", "From its element at 0 K, whatever else that would form, it costs 0.49 eV less.", "At a charge of +2 the defect can capture an electron from the conduction-band bottom, which frees 0.44 eV. The atoms then move, by 6.5 amu^½ Å in mass-weighted distance, and give 0.16 eV to phonons, so the emission peaks at 0.28 eV. Of that relaxation, 0.04 eV is the correction for the cell's size, mostly for the ions' polarisation beyond it. The motion and its forces are only those within the cell. By the forces that set off that motion, the phonons' mean energy is 24 meV, and so the Huang–Rhys factor is 6.4. That makes the band 0.15 eV wide at half its height in the cold, and 0.22 eV at 300 K. The two states' parabolas cross 0.13 eV up, which is the classical barrier to capture without light. Any error in HSE06's gap passes into these energies. Stiff modes rule the phonons' mean energy, and far softer ones the atoms' motion, so that Huang–Rhys factor can't be trusted. In our tests in GaN, this method's emission peaks were 0.15 to 0.9 eV too low.", "No run was made at a charge of 0, so a deeper state there isn't ruled out. No run was made at a negative charge, since the search stops where PBEsol shows no level of the defect's own for more electrons, so such a state isn't ruled out. Not every starting structure settled in the search for a distortion that traps an electron at a charge of +3, so a lower state at a charge of +2 may have been missed.", "The size correction reaches 1.7 eV in the first supercell, so the energy at a charge of +3 is less sure. The level (+2/+1) lies inside r²SCAN's own valence band, and would leave the gap if it moved with that edge to HSE06's. Each charge's spin was chosen in PBEsol, at a k-point that splits degenerate levels, so a higher one may be the true one. Only its likeliest places were calculated, so a lower one may have been missed. With so narrow a gap in r²SCAN the bands are far from parabolic, so the band mass is rough, and so is a shallow level's depth. Only the nearest neighbours are listed, so longer bonds may be left out."]}, "run_times": {"this_property": ["Our DFT code, r²SCAN single point (8 atoms, 75 k-points): 8 s on 4 vCPUs (AMD EPYC).", "Our DFT code, HSE06 single point with band energies, 2 runs (8 atoms, 75 k-points): 48 s (bands at 1 k-point) and 62 s (bands at 3 k-points) on 16 vCPUs (AMD EPYC).", "Our DFT code, HSE06 single point (8 atoms, 75 k-points): 34 s on 16 vCPUs (AMD EPYC).", "Our DFT code, r²SCAN single point with band energies (8 atoms, 5×5×5 k-mesh, bands at 4 k-points): 9 s on 4 vCPUs (AMD EPYC).", "Our DFT code, r²SCAN DFPT permittivity and Born charges with their ground state (8 atoms, 75 k-points): 13 min on 4 vCPUs (AMD EPYC).", "Our DFT code, r²SCAN DFPT Γ-point phonons with their ground state (8 atoms, 75 k-points): 11 min on 16 vCPUs (AMD EPYC).", "pydefect, finite-size charge corrections, 20 runs: 2 to 3 s each on 4 vCPUs, summing to 43 s.", "Its runs, timed or not, include those on the perfect crystal, and any on an element, but not those behind its hull of competing phases."]}}